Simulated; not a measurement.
{"formula": "AgBiSe2", "space_group": "R-3m", "property": "Seebeck coefficient against doping and temperature", "of": {"carriers": "electrons"}, "method": {"name": "Boltzmann equation at a constant relaxation time, on HSE06's bands with spin–orbit coupling, as our own script fitted them to its levels and r²SCAN's", "program": "The DFT code and BoltzTraP2 26.3.1", "known_error": "In our tests on 16 doped crystals with gaps under 1 eV in r²SCAN, it missed 66 measured coefficients by 20 μV/K in the median, and nine in ten by under 70."}, "notes": ["BoltzTraP2 interpolated the bands from 651 k-points that symmetry leaves distinct, and misses further points near the edges by about 1 meV.", "Each mass is that of one parabolic band with as many electrons and the same conductivity or Seebeck coefficient. Those are of the electrons alone, and count the undoped crystal's own among them.", "The values without an axis are for grains of all orientations side by side.", "While one sign of carrier conducts, the coefficient depends on how the relaxation time changes with energy, and not on its length. The second set of values has scattering in proportion to the density of states, which in doped crystals missed measurements by more, nearly always falling short, and sometimes had the wrong sign.", "Doping only moves the Fermi level in the static crystal's bands, which is crude at 10²¹ per cm³. Phonon drag and polarons are left out, and whether the crystal can be so doped or so heated isn't calculated.", "The remaining notes are on the crystal's structure and ground state.", "A measured crystal that otherwise matches it is reported with a distortion to a lower symmetry, which the calculated one lacks.", "r²SCAN puts Cu's and Ag's filled d levels too high, so such a compound's gap is typically 0.6 to 1.1 eV too narrow, and can close.", "With spin–orbit coupling a gap in r²SCAN is usually too narrow, so it needn't be nearer the real one than the gap without."], "caution": "Some of these results are doubtful; see the notes after them.", "structure": {"cell": {"a": 4.172, "c": 19.783}, "sites": [["Ag", "3a", 0, 0, 0], ["Bi", "3b", 0, 0, 0.5], ["Se", "6c", 0, 0, 0.2538]], "relaxed_in": "r²SCAN", "starting_structure": "a calculated one from the Materials Project"}, "values": {"net_doping_per_cm3": [1e+18, 1e+19, 1e+20, 1e+21], "seebeck_coefficient_microvolt_per_K": {"300 K": [-350, -175, -71, -28], "600 K": [-64, -270, -134, -60], "900 K": [106, -54, -184, -94]}, "seebeck_coefficient_with_scattering_by_density_of_states_microvolt_per_K": {"300 K": [-279, -104, -29, -18], "600 K": [-286, -187, -52, -19], "900 K": [-172, -182, -88, -23]}, "seebeck_coefficient_by_axis_microvolt_per_K": {"a": {"300 K": [-353, -178, -73, -25], "600 K": [-135, -276, -132, -53], "900 K": [41, -105, -180, -83]}, "c": {"300 K": [-321, -139, -23, -47], "600 K": [356, -179, -162, -103], "900 K": [384, 270, -240, -153]}}, "conductivity_over_relaxation_time_1e18_per_ohm_m_s": {"300 K": [0.11, 1.1, 8.8, 46], "600 K": [0.25, 0.95, 7.9, 46], "900 K": [1.6, 1.7, 7.0, 45]}, "conductivity_over_relaxation_time_by_axis_1e18_per_ohm_m_s": {"a": {"300 K": [0.15, 1.4, 13, 59], "600 K": [0.32, 1.3, 11, 58], "900 K": [1.9, 2.2, 9.8, 58]}, "c": {"300 K": [0.03, 0.26, 0.93, 20], "600 K": [0.11, 0.19, 1.1, 20], "900 K": [0.9, 0.69, 1.4, 21]}}, "undoped_seebeck_coefficient_microvolt_per_K": {"300 K": 108, "600 K": 119, "900 K": 125}, "undoped_seebeck_coefficient_with_scattering_by_density_of_states_microvolt_per_K": {"300 K": -536, "600 K": -272, "900 K": -168}, "undoped_seebeck_coefficient_by_axis_microvolt_per_K": {"a": {"300 K": -6, "600 K": 34, "900 K": 60}, "c": {"300 K": 571, "600 K": 474, "900 K": 393}}, "undoped_conductivity_over_relaxation_time_1e18_per_ohm_m_s": {"300 K": 0.0018, "600 K": 0.24, "900 K": 1.6}, "undoped_conductivity_over_relaxation_time_by_axis_1e18_per_ohm_m_s": {"a": {"300 K": 0.0022, "600 K": 0.29, "900 K": 1.9}, "c": {"300 K": 0.0011, "600 K": 0.14, "900 K": 0.94}}, "undoped_carriers_of_each_sign_per_cm3": {"300 K": 8100000000000000.0, "600 K": 1.2e+18, "900 K": 9.3e+18}, "fermi_level_above_the_conduction_band_bottom_eV": {"300 K": [-0.03, 0.04, 0.18, 0.46], "600 K": [-0.11, -0.01, 0.15, 0.45], "900 K": [-0.1, -0.06, 0.11, 0.43]}, "conductivity_mass_in_electron_masses": {"300 K": [0.26, 0.27, 0.32, 0.62], "600 K": [0.3, 0.31, 0.36, 0.62], "900 K": [0.36, 0.36, 0.41, 0.62]}, "seebeck_mass_in_electron_masses": {"300 K": [0.33, 0.36, 0.53, 0.93], "600 K": [0.44, 0.46, 0.56, 1.0], "900 K": [0.56, 0.56, 0.64, 1.1]}, "highest_power_factor_over_relaxation_time_1e10_W_per_m_K2_s": {"300 K": 4.9, "600 K": 17, "900 K": 40}, "doping_at_that_power_factor_per_cm3": {"300 K": 6e+19, "600 K": 1e+21, "900 K": 1e+21}, "seebeck_coefficient_at_that_power_factor_microvolt_per_K": {"300 K": -92, "600 K": -60, "900 K": -94}, "with_a_coefficient_of_at_least_100_microvolt_per_K": {"highest_power_factor_over_relaxation_time_1e10_W_per_m_K2_s": {"300 K": 4.8, "600 K": 14, "900 K": 38}, "doping_at_that_power_factor_per_cm3": {"300 K": 5e+19, "600 K": 2e+20, "900 K": 8e+20}, "seebeck_coefficient_at_that_power_factor_microvolt_per_K": {"300 K": -101, "600 K": -100, "900 K": -100}}, "gap_of_these_bands_eV": 0.38}, "ground_state": {"method": "r²SCAN", "program": "dft", "energy_above_hull_meV_per_atom": 0, "magnetic_order": "none"}, "notes_on_the_results": {"notes": ["The bands are r²SCAN's, corrected by a fit to HSE06's own levels at 56 k-points. Near the edges the fit misses a point that is left out of it by about 2 meV, on average.", "The bands have a gap of 0.38 eV, against a gap of 0.22 eV in r²SCAN with spin–orbit coupling.", "Within 0.3 eV of their bottom, the conduction bands have minima at the zone-boundary point k = (0, 0, 1.5) (one valley), at Γ (one valley, 0.11 eV higher) and at a point near k = (0, 0.17, 0.42) (6 valleys, 0.29 eV higher). Here k is in the reciprocal axes of the conventional cell. Valleys with a barrier of under 15 meV between them count as one.", "The undoped crystal's own electrons and holes change the coefficient by 10 μV/K or more up to 10¹⁹ per cm³ at 600 K and up to 10¹⁹ at 900 K, and the second set's often at heavier doping and lower temperature too. Those values, of which some even have their sign reversed, hang on the gap, and on giving electrons and holes the same relaxation time.", "The undoped values hang on the gap, and the coefficient above all on the assumption that electrons and holes have the same relaxation time. At 300, 600 and 900 K the two sets disagree even in its sign, so the bands alone don't settle it. At 300 K they hold only for a perfect crystal, since a real one's defects can outnumber so few carriers.", "The highest power factor is sought among the dopings of 10¹⁷ to 10²¹ per cm³ that give the coefficient the carriers' own sign, and leave the Fermi level within 0.5 eV of the gap. At 600 and 900 K it is still rising at one of those limits. At 300, 600 and 900 K its coefficient is under 100 μV/K in size, so the carriers' own conduction of heat would leave a poor thermoelectric.", "The remaining notes are on the crystal's structure and ground state.", "Learned potentials relaxed some other structures of this formula and put them higher, and DFT didn't calculate them, so one may still be lower."]}, "run_times": {"this_property": ["r²SCAN+SOC single point with band energies, 5 runs (4 atoms, 196 k-points): from 11 s (bands at 8 k-points) to 18 s (bands at 48 k-points) on 4 vCPUs (AMD EPYC), summing to 68 s.", "r²SCAN+SOC single point with band energies, 4 runs (4 atoms, 196 k-points): from 12 s (bands at 132 k-points) to 23 s (bands at 175 k-points) on 16 vCPUs (AMD EPYC), summing to 71 s.", "Gaussian-process model of a hybrid's correction to the bands, 3 runs: 2 s each on 4 vCPUs (AMD EPYC), summing to 6 s.", "HSE06+SOC single point with band energies, 2 runs (4 atoms, 49 k-points, light settings): 39 s (bands at 20 k-points) and 47 s (bands at 28 k-points) on 16 vCPUs (AMD EPYC).", "BoltzTraP2, band interpolation and Boltzmann transport (4 atoms, 3 bands, 651 irreducible k-points): 26 s on 4 vCPUs (AMD EPYC).", "BoltzTraP2, band interpolation and search for valleys (4 atoms, 3 bands, 651 irreducible k-points): 24 s on 4 vCPUs (AMD EPYC).", "Together these used 50 vCPU-minutes."]}}